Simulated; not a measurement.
{"formula": "Ga3AsS3", "space_group": "Cm", "property": "Bader charges", "method": {"name": "r²SCAN, with Bader's analysis of the density", "program": "our DFT code", "known_error": "In our tests on over 100 crystals, our DFT code's and VASP's mean charges of an element differed by 0.01 e in the median, and by about 0.3 e at most, in perchlorates, where our DFT code's match a calculation with all the electrons."}, "notes": ["Sites are numbered by element in the order of the structure's list, and are given only where an element's atoms differ by 0.05 e or more.", "A Bader charge is not an oxidation state: in a salt it's usually smaller, and in an alloy it also counts how the atoms share the space.", "Our own script averages the atoms' charges, and gives any maximum of the density on a bond between two like atoms of a non-metal or metalloid to those atoms.", "The remaining notes are on the crystal's structure and ground state.", "The gap in r²SCAN is typically 20 to 30% too narrow, by our tests."], "values": {"mean_charges_e": {"Ga": 1.13, "As": -0.77, "S": -0.87}, "charges_of_unlike_sites_e": {"Ga1": 1.05, "Ga2": 1.18, "Ga3": 1.16}, "mean_basin_volumes_Å3": {"Ga": 13.8, "As": 27.9, "S": 29.5}}, "structure": {"cell": {"a": 12.757, "b": 3.783, "c": 6.638, "beta": 99.28}, "sites": [["Ga", "2a", 0, 0, 0], ["Ga", "2a", 0.2238, 0, 0.7624], ["Ga", "2a", 0.4926, 0, 0.4969], ["As", "2a", 0.418, 0, 0.8096], ["S", "2a", 0.1756, 0, 0.0666], ["S", "2a", 0.6749, 0, 0.5527], ["S", "2a", 0.9311, 0, 0.3077]], "relaxed_in": "r²SCAN", "starting_structure": "a calculated one, made by putting other elements into a structure from the Materials Project or the Crystallography Open Database and relaxing it with the learned potential PET-OMat"}, "ground_state": {"method": "r²SCAN", "program": "our DFT code", "energy_above_hull_meV_per_atom": 22, "magnetic_order": "none"}, "run_times": {"this_property": ["Our DFT code, r²SCAN single point with Bader charges (7 atoms, 270 k-points): 19 s on 4 vCPUs (AMD EPYC)."]}}